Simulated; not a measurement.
{"material": "amorphous Ga₂₉Sb₁₈Se₂₉S₂₄", "nominal_atomic_percent": {"Ga": 29.0, "S": 24.0, "Sb": 18.0, "Se": 29.0}, "how_its_cells_were_made": "A learned potential (a NEP) cooled 6 melts of about 100 atoms (starting temperature 1200 K) at 0.7 K/ps, under 0.3 GPa, and another, PET-MAD, annealed them. VASP, in r²SCAN+rVV10 without spin, then relaxed each glass's atoms and volume at 0 K. The melts were cooled under a load, which was chosen to bring six trial glasses near their measured densities. So fast a quench leaves more disorder than a real glass has, and the composition may really crystallise or unmix.", "cell": "Number 1 of 6. One cell's values scatter about the glass's.", "atoms_in_the_cell": {"Ga": 28, "S": 23, "Sb": 18, "Se": 28}, "structure": {"method": "A learned potential's quench, last relaxed in r²SCAN+rVV10 by our DFT code.", "cubic_cell_side_angstrom": 13.632, "positions_angstrom": {"Ga": [[1.14, 13.6, 2.66], [1.69, 11.31, 5.5], [2.01, 1.36, 6.17], [13.58, 3.43, 11.64], [4.62, 9.31, 3.46], [5.36, 8.09, 7.03], [1.93, 6.49, 7.7], [5.45, 0.2, 7.85], [4.67, 13.3, 4.3], [12.19, 12.08, 8.23], [7.2, 0.83, 11.17], [4.23, 11.83, 1.04], [13.28, 1.77, 9.02], [6.23, 7.39, 10.6], [12.97, 6.29, 4.74], [8.45, 1.62, 8.21], [11.03, 8.11, 2.01], [4.97, 11.48, 10.85], [10.39, 5.95, 12.74], [11.15, 0.13, 11.42], [2.94, 5.55, 11.82], [2.62, 8.71, 10.05], [9.64, 5.07, 3.22], [1.98, 12.74, 9.25], [0.78, 9.96, 2.35], [2.74, 4.55, 4.94], [8.63, 9.54, 6.73], [8.28, 12.87, 4.99]], "S": [[7.13, 12.18, 10.74], [1.09, 3.0, 5.03], [2.48, 6.83, 13.6], [5.23, 5.41, 11.67], [11.21, 7.94, 4.29], [6.74, 0.34, 3.79], [1.83, 6.56, 10.08], [11.85, 11.84, 10.46], [0.47, 1.8, 1.48], [0.83, 13.36, 4.99], [0.58, 9.59, 4.6], [13.19, 1.19, 11.23], [4.54, 3.88, 3.64], [4.31, 1.16, 6.05], [3.45, 0.02, 2.37], [4.18, 12.12, 8.75], [9.67, 6.42, 1.3], [10.27, 10.1, 1.31], [11.68, 0.66, 7.83], [11.75, 4.51, 3.87], [13.19, 8.27, 1.15], [6.41, 1.5, 13.13], [1.82, 1.28, 8.47]], "Sb": [[3.84, 3.35, 1.27], [1.46, 5.01, 1.27], [8.11, 8.21, 12.22], [8.38, 11.05, 12.72], [10.53, 5.07, 9.44], [7.87, 3.42, 0.03], [11.9, 7.36, 11.13], [9.13, 7.14, 7.87], [1.14, 12.25, 11.74], [11.66, 2.01, 1.39], [11.43, 10.54, 4.5], [12.04, 9.83, 13.08], [9.77, 8.93, 10.07], [6.92, 3.83, 4.89], [5.72, 5.43, 0.49], [6.52, 6.09, 8.3], [11.45, 2.03, 5.55], [6.85, 11.58, 1.47]], "Se": [[1.04, 9.71, 11.53], [8.6, 5.04, 11.38], [9.37, 3.22, 6.68], [4.13, 11.14, 5.2], [11.07, 10.22, 7.15], [6.55, 9.1, 2.08], [4.59, 9.15, 11.38], [10.47, 0.01, 4.26], [13.25, 6.69, 7.05], [1.58, 6.34, 3.64], [7.79, 13.06, 7.39], [0.79, 11.19, 7.82], [4.65, 7.43, 4.83], [6.56, 10.08, 7.7], [6.17, 2.06, 9.23], [8.65, 10.48, 4.47], [12.02, 4.08, 13.35], [13.42, 11.97, 1.66], [9.42, 1.59, 10.48], [2.29, 3.28, 12.1], [3.46, 4.79, 7.18], [3.06, 9.71, 1.58], [10.55, 0.04, 0.06], [8.02, 6.15, 4.59], [13.27, 4.12, 9.34], [3.02, 8.72, 7.67], [8.38, 3.01, 2.83], [3.71, 12.78, 12.46]]}}, "density": {"method": "The volume that VASP's r²SCAN+rVV10 gave after the learned potential's quench.", "known_error": "It was about 4% under the measured density in 32 chalcogenide glasses and films.", "g_per_cm3": 4.65}, "thermal_conductivity": {"method": "Calculated by the harmonic theory of Allen and Feldman, in r²SCAN+rVV10 without spin, by our plane-wave PAW DFT code. That relaxed the cell's atoms again at its volume, to 0.003 eV/Å, and found its force constants by perturbation theory, at 420 eV and Γ. They were interpolated to 4×4×4 wavevectors, with the long-ranged forces of the Born charges. A mode's diffusivity sums its couplings to the others by the heat flux, and we gave that sum's delta function a Gaussian's standard deviation of 0.5 meV, which is four spacings of the lower half of the modes. The modes have Bose–Einstein statistics, and the structure is frozen at every temperature. Anharmonicity, the long free paths of sound waves, any electrons' heat and a film's interfaces are left out.", "known_error": "It usually reads low, and it failed its check on changes. For about 35 chalcogenide glasses and films at room temperature, it gave a median of about 0.75 of the measured value, and 0.6 to 1.15 for eight in ten. Most bulk selenides read about 0.7, as did Ge₂Sb₂Te₅, the best-measured film, while one laboratory's films and two Te-rich glasses mostly read high. It followed the changes among bulk Ge–Ga–Se glasses, but among like tellurides it did worse than assuming none. Other temperatures are unchecked, and many such glasses soften or crystallise below 600 K.", "at_300_k_w_per_m_k": 0.21, "along_x_y_and_z_at_300_k_w_per_m_k": [0.218, 0.189, 0.222], "by_temperature_w_per_m_k": {"100 K": 0.18, "150 K": 0.196, "200 K": 0.203, "250 K": 0.207, "300 K": 0.21, "400 K": 0.212, "500 K": 0.213, "600 K": 0.214}}, "dielectric_response": {"method": "Perturbation theory in r²SCAN+rVV10 by our DFT code, on one shifted k-point, with the ions' part from the harmonic modes at Γ. One soft mode can dominate that part in a cell.", "known_error": "These weren't checked against measurements, and defect levels in a quenched cell's gap can inflate them. In 99 chalcogenide cells the electronic constant was a median 6% above that of a method in VASP, and the static one 9%. In this cell, the program warned that the k-points may be too few for this response.", "electronic_dielectric_constant": 9.75, "static_dielectric_constant": 18.7, "mean_born_charges_e": {"Ga": 2.65, "S": -2.27, "Sb": 1.63, "Se": -1.84}}, "run_times": ["r²SCAN+rVV10 relaxation, perturbation theory with a field and Allen–Feldman sums in our DFT code (97 atoms): 2,418 s on 16 vCPUs (AMD EPYC)."]}